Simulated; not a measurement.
{"formula": "Y3RuIr2", "space_group": "P-3m1", "property": "Mössbauer parameters", "of": {"nucleus": "193Ir"}, "method": {"name": "r²SCAN", "program": "dft", "known_error": "These runs use's own PAW data, which differ from the ground state's."}, "notes": ["Spin–orbit coupling is left out, which can move the gradients at and beside Ir. In our tests it moved some heavy elements' by next to nothing, and Bi's in Bi₂Se₃ by over half."], "structure": {"cell": {"a": 4.816, "c": 5.901}, "sites": [["Y", "1a", 0, 0, 0], ["Y", "2d", "1/3", "2/3", 0.3337], ["Ru", "1b", 0, 0, 0.5], ["Ir", "2d", "1/3", "2/3", 0.8302]], "relaxed_in": "r²SCAN", "starting_structure": "a guess, made by putting other elements into another crystal's structure, and relaxing or resizing it with learned potentials"}, "values": {"sites": {"Ir": {"isomer_shift_mm_per_s": 1.33, "quadrupole_splitting_mm_per_s": 0.01}}}, "ground_state": {"method": "r²SCAN", "program": "dft", "energy_above_hull_meV_per_atom": 21, "magnetic_order": "none"}, "notes_on_the_results": {"notes": ["The parameters are for atoms at rest. Velocities are for the γ ray of 73 keV. The splitting has the sign of eQVzz, for the ground level's tabulated quadrupole moment Q of +751 mb (Stone, IAEA, INDC(NDS)-0833, 2021).", "At Ir, a coarser mesh of k-points changes the quadrupole splitting by 0.01 mm/s.", "So its gradient, in 10²¹ V/m², isn't given as a value: Vzz = +0.039 along c (towards a neighbouring Y) and η = 0.", "By Löwdin's projections in the DFT code, Ir's d orbitals hold 8.12 electrons, and dxy + dx²−y² − (dxz + dyz)/2 − dz² is 0.00, with z along the axis of Vzz. These counts move charge from anions to cations, so they compare only between sites with like neighbours, and to about 0.03 electron. A positive imbalance makes Vzz more positive, but uneven p orbitals, which aren't counted, often outweigh it.", "The isomer shift is against Ir metal, from the density at the nucleus by a straight line that is fitted to the measured shifts of 7 sites. So few sites make the known error itself unsure, and five of them are complex ions, which we calculated in salts of our own choice."]}, "run_times": {"this_property": ["r²SCAN single point with electric field gradients (6 atoms, 3,888 k-points): 88 s on 4 vCPUs (Intel Xeon).", "r²SCAN single point with electric field gradients on a coarser k-mesh as a check (6 atoms, 1,764 k-points): 30 s on 4 vCPUs (Intel Xeon).", "r²SCAN single point (6 atoms, 900 k-points): 10 s on 4 vCPUs (AMD EPYC).", "Together these used 8.5 vCPU-minutes."]}}